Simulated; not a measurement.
{"formula": "CaRhF5", "space_group": "C2/c", "property": "infrared spectrum", "method": {"name": "r²SCAN, from the harmonic vibrations at Γ and the Born charges", "program": "dft", "known_error": "In our tests of r²SCAN on 200 measured infrared and Raman lines of 41 crystals, half of the frequencies were within 1.6% and nine in ten within 7%, soft ones worst, but no intensity was compared with a measurement."}, "notes": ["By symmetry, the optical modes are 8Ag + 10Bg, seen in Raman spectra alone; and 10Au + 11Bu, seen in infrared spectra alone.", "Only a few kinds of bond are examined in naming a mode's motion, so it may also stretch others.", "The lines are at their harmonic, transverse frequencies, and a negative one is imaginary. Stability away from Γ wasn't calculated. Intensities are areas, averaged over directions and for a mole of the formula as it's written. A relative one has the largest as 100, and is null where symmetry forbids the line. Brackets give the direction of the field that is absorbed. Only the main shares of the kinetic energy are given.", "The remaining notes are on the crystal's structure and ground state.", "In our tests on compounds of Rh, Ir, Pd, Pt or Au with oxygen or a halogen, the gap in r²SCAN was typically 30 to 50% narrower than HSE06's, which may itself be too wide."], "caution": "Some of these results are doubtful; see the notes after them.", "values": {"infrared_active_lines": 21, "strongest_line_cm-1": null, "as_calculated_for_the_unstable_structure": {"strongest_line_cm-1": 551, "its_intensity_km_per_mol": 686, "total_intensity_km_per_mol": 2079, "highest_polar_longitudinal_frequency_cm-1": 670, "lines": [{"frequency_cm-1": -33, "symmetry": "Bg", "relative_intensity": null, "raman_active": true, "kinetic_energy": "F 100%"}, {"frequency_cm-1": 36, "symmetry": "Bg", "relative_intensity": null, "raman_active": true, "kinetic_energy": "F 100%"}, {"frequency_cm-1": 65, "symmetry": "Ag", "relative_intensity": null, "raman_active": true, "kinetic_energy": "F 100%"}, {"frequency_cm-1": 116, "symmetry": "Bu (⊥ b)", "relative_intensity": 0, "raman_active": false, "kinetic_energy": "F 55%, Rh 45%"}, {"frequency_cm-1": 119, "symmetry": "Ag", "relative_intensity": null, "raman_active": true, "kinetic_energy": "F 100%"}, {"frequency_cm-1": 144, "symmetry": "Au (∥ b)", "relative_intensity": 0, "raman_active": false, "kinetic_energy": "F 66%, Rh 33%"}, {"frequency_cm-1": 148, "symmetry": "Bu (⊥ b)", "relative_intensity": 11, "raman_active": false, "kinetic_energy": "Ca 60%, F 32%"}, {"frequency_cm-1": 173, "symmetry": "Au (∥ b)", "relative_intensity": 0, "raman_active": false, "kinetic_energy": "F 65%, Rh 35%"}, {"frequency_cm-1": 174, "symmetry": "Ag", "relative_intensity": null, "raman_active": true, "kinetic_energy": "F 50%, Ca 50%"}, {"frequency_cm-1": 176, "symmetry": "Bg", "relative_intensity": null, "raman_active": true, "kinetic_energy": "F 96%"}, {"frequency_cm-1": 193, "symmetry": "Ag", "relative_intensity": null, "raman_active": true, "kinetic_energy": "F 71%, Ca 29%"}, {"frequency_cm-1": 194, "symmetry": "Bu (⊥ b)", "relative_intensity": 0, "raman_active": false, "kinetic_energy": "F 95%"}, {"frequency_cm-1": 200, "symmetry": "Au (∥ b)", "relative_intensity": 13, "raman_active": false, "kinetic_energy": "F 71%, Ca 26%"}, {"frequency_cm-1": 210, "symmetry": "Bg", "relative_intensity": null, "raman_active": true, "kinetic_energy": "F 94%"}, {"frequency_cm-1": 222, "symmetry": "Bu (⊥ b)", "relative_intensity": 0, "raman_active": false, "kinetic_energy": "F 69%, Rh 19%"}, {"frequency_cm-1": 227, "symmetry": "Bu (⊥ b)", "relative_intensity": 2, "raman_active": false, "kinetic_energy": "F 79%, Rh 18%"}, {"frequency_cm-1": 230, "symmetry": "Ag", "relative_intensity": null, "raman_active": true, "kinetic_energy": "F 85%"}, {"frequency_cm-1": 233, "symmetry": "Bg", "relative_intensity": null, "raman_active": true, "kinetic_energy": "F 98%"}, {"frequency_cm-1": 239, "symmetry": "Bg", "relative_intensity": null, "raman_active": true, "kinetic_energy": "Ca 90%"}, {"frequency_cm-1": 247, "symmetry": "Bu (⊥ b)", "relative_intensity": 9, "raman_active": false, "kinetic_energy": "F 76%, Ca 20%"}, {"frequency_cm-1": 248, "symmetry": "Au (∥ b)", "relative_intensity": 18, "raman_active": false, "kinetic_energy": "F 49%, Ca 37%"}, {"frequency_cm-1": 254, "symmetry": "Au (∥ b)", "relative_intensity": 0, "raman_active": false, "kinetic_energy": "F 69%, Rh 30%"}, {"frequency_cm-1": 270, "symmetry": "Bg", "relative_intensity": null, "raman_active": true, "kinetic_energy": "Ca 92%"}, {"frequency_cm-1": 277, "symmetry": "Au (∥ b)", "relative_intensity": 1, "raman_active": false, "kinetic_energy": "F 53%, Rh 38%"}, {"frequency_cm-1": 300, "symmetry": "Bu (⊥ b)", "relative_intensity": 12, "raman_active": false, "kinetic_energy": "Ca 54%, Rh 31%"}, {"frequency_cm-1": 308, "symmetry": "Au (∥ b)", "relative_intensity": 0, "raman_active": false, "kinetic_energy": "F 69%, Rh 22%"}, {"frequency_cm-1": 317, "symmetry": "Bu (⊥ b)", "relative_intensity": 21, "raman_active": false, "kinetic_energy": "F 69%, Rh 19%"}, {"frequency_cm-1": 343, "symmetry": "Ag", "relative_intensity": null, "raman_active": true, "kinetic_energy": "F 94%"}, {"frequency_cm-1": 440, "symmetry": "Au (∥ b)", "relative_intensity": 0, "raman_active": false, "kinetic_energy": "F 75%, Rh 25%"}, {"frequency_cm-1": 492, "symmetry": "Bu (⊥ b)", "relative_intensity": 3, "raman_active": false, "kinetic_energy": "F 71%, Rh 28%", "motion": "stretches Rh–F"}, {"frequency_cm-1": 502, "symmetry": "Au (∥ b)", "relative_intensity": 62, "raman_active": false, "kinetic_energy": "F 66%, Rh 34%", "motion": "stretches Rh–F"}, {"frequency_cm-1": 527, "symmetry": "Bg", "relative_intensity": null, "raman_active": true, "kinetic_energy": "F 99%", "motion": "stretches Rh–F"}, {"frequency_cm-1": 532, "symmetry": "Ag", "relative_intensity": null, "raman_active": true, "kinetic_energy": "F 100%", "motion": "stretches Rh–F"}, {"frequency_cm-1": 551, "symmetry": "Bu (⊥ b)", "relative_intensity": 100, "raman_active": false, "kinetic_energy": "F 76%, Rh 23%", "motion": "stretches Rh–F"}, {"frequency_cm-1": 562, "symmetry": "Bu (⊥ b)", "relative_intensity": 46, "raman_active": false, "kinetic_energy": "F 84%, Rh 16%", "motion": "stretches Rh–F"}, {"frequency_cm-1": 581, "symmetry": "Bg", "relative_intensity": null, "raman_active": true, "kinetic_energy": "F 97%", "motion": "stretches Rh–F"}, {"frequency_cm-1": 583, "symmetry": "Au (∥ b)", "relative_intensity": 3, "raman_active": false, "kinetic_energy": "F 78%, Rh 22%", "motion": "stretches Rh–F"}, {"frequency_cm-1": 600, "symmetry": "Ag", "relative_intensity": null, "raman_active": true, "kinetic_energy": "F 100%", "motion": "stretches Rh–F"}, {"frequency_cm-1": 604, "symmetry": "Bg", "relative_intensity": null, "raman_active": true, "kinetic_energy": "F 98%", "motion": "stretches Rh–F"}]}}, "structure": {"cell": {"a": 9.096, "b": 6.588, "c": 7.59, "beta": 114.59}, "sites": [["Ca", "4e", 0, 0.459, 0.25], ["Rh", "4a", 0, 0, 0], ["F", "4e", 0, 0.0925, 0.25], ["F", "8f", 0.0124, 0.2981, 0.9713], ["F", "8f", 0.2356, 0.0254, 0.6226]], "relaxed_in": "r²SCAN", "starting_structure": "a calculated one from the Alexandria database"}, "ground_state": {"method": "r²SCAN", "program": "dft", "energy_above_hull_meV_per_atom": 33, "magnetic_order": "none"}, "notes_on_the_results": {"notes": ["No line or strength counts as a value, since the structure is unstable.", "The Born charges, as means over directions and each element's atoms, are 2.64 for Ca, 2.74 for Rh and −1.08 for F. A line's dipole needn't follow from the mean Born charges, since their principal values run from 2.11 to 3.22 for Rh and from −2.29 to −0.27 for F.", "An imaginary frequency means that in r²SCAN the crystal would distort along that vibration. Moving the atoms along the vibration at 33i cm⁻¹ would lower the space group to P-1."]}, "run_times": {"this_property": ["r²SCAN DFPT Γ-point phonons, permittivity and Born charges with their ground state (14 atoms, 128 k-points, further k-points of its own for the field's response): 81 s on 16 vCPUs (AMD EPYC)."]}}